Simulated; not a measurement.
{"material": "amorphous Ti₃₉Hf₃₁Zr₁₉Nb₁₁ oxide", "nominal_atomic_percent": {"Hf": 10.15, "Nb": 3.6, "O": 67.27, "Ti": 12.77, "Zr": 6.22}, "how_its_cells_were_made": "The learned potential PET-MAD-S 1.6 cooled 6 melts of about 100 atoms (starting temperature 3500 to 4400 K) at 78 to 97 K/ps, with its pressure corrected to DFT's, to 45% of their starting temperature, and then to 300 K in a few ps. VASP, in r²SCAN+rVV10 without spin, then relaxed each glass's atoms and volume at 0 K. Springs kept the hot anions from pairing. So fast a quench leaves more disorder than a real glass has, and the composition may really crystallise or unmix.", "cell": "Number 1 of 6. One cell's values scatter about the glass's.", "atoms_in_the_cell": {"Hf": 10, "Nb": 4, "O": 68, "Ti": 13, "Zr": 6}, "structure": {"method": "A learned potential's quench, last relaxed in r²SCAN+rVV10 by our DFT code.", "cubic_cell_side_angstrom": 10.75, "positions_angstrom": {"Hf": [[1.64, 6.89, 8.93], [8.59, 10.26, 5.63], [6.15, 5.52, 4.1], [10.75, 4.6, 6.98], [8.07, 6.83, 6.44], [5.68, 0.92, 5.96], [9.46, 1.67, 8.43], [6.05, 8.94, 3.88], [1.64, 3.06, 9.53], [3.57, 4.13, 5.45]], "Nb": [[3.51, 1.24, 3.4], [0.26, 7.27, 5.18], [6.84, 3.1, 0.05], [3.11, 10.41, 8.25]], "O": [[9.08, 3.21, 6.69], [9.71, 5.84, 5.54], [2.83, 1.88, 8.4], [7.71, 5.08, 2.96], [2.02, 8.17, 5.61], [6.34, 6.14, 7.67], [5.05, 3.87, 4.15], [6.24, 9.95, 2.07], [1.6, 3.84, 5.97], [10.42, 3.46, 4.15], [2.07, 0.24, 4.5], [9.4, 8.36, 5.79], [6.56, 9.81, 5.83], [9.29, 10.53, 1.65], [4.17, 1.84, 1.73], [8.64, 10.68, 7.63], [4.77, 0.65, 7.75], [6.51, 10.02, 9.68], [0.44, 2.48, 7.71], [1.08, 6.14, 3.93], [7.27, 4.95, 5.69], [2.3, 6.99, 0.14], [1.61, 0.01, 7.17], [8.61, 8.44, 10.71], [1.89, 3.05, 0.84], [2.02, 8.9, 9.12], [3.39, 6.67, 7.87], [8.24, 8.0, 8.22], [5.03, 6.4, 10.21], [5.4, 1.86, 10.0], [5.17, 0.52, 4.02], [2.42, 2.91, 3.55], [8.05, 5.75, 0.09], [4.14, 8.8, 4.58], [3.63, 1.95, 5.57], [2.93, 10.41, 2.37], [1.12, 4.8, 8.74], [6.02, 2.6, 7.05], [0.46, 8.55, 1.09], [5.61, 4.05, 1.06], [2.64, 7.92, 2.42], [4.23, 6.09, 5.31], [3.52, 10.73, 10.11], [10.52, 2.4, 10.1], [4.37, 8.82, 0.63], [4.05, 9.09, 7.3], [10.19, 0.99, 5.41], [8.01, 2.78, 9.09], [5.6, 7.13, 2.78], [9.61, 6.94, 2.21], [8.06, 9.72, 3.71], [7.61, 1.34, 5.55], [6.96, 1.31, 0.95], [0.13, 1.71, 2.24], [8.45, 3.37, 0.99], [1.16, 0.18, 0.16], [0.48, 8.71, 3.79], [3.55, 3.89, 9.93], [6.83, 7.37, 4.97], [8.93, 5.47, 8.04], [5.97, 4.1, 9.16], [9.28, 0.23, 9.92], [8.27, 1.9, 3.27], [10.56, 6.81, 9.87], [4.11, 4.17, 7.38], [0.07, 4.77, 1.68], [3.15, 5.22, 1.85], [0.71, 6.62, 7.04]], "Ti": [[3.7, 7.7, 6.13], [7.75, 0.44, 2.43], [8.86, 6.73, 9.55], [8.15, 9.64, 9.21], [2.29, 9.19, 3.84], [9.5, 8.64, 1.54], [9.11, 2.42, 4.85], [4.87, 5.65, 8.61], [0.8, 3.26, 2.62], [8.85, 5.07, 1.63], [3.66, 3.65, 1.03], [4.64, 2.55, 8.44], [10.45, 0.98, 0.57]], "Zr": [[5.33, 0.01, 0.38], [1.02, 6.63, 1.93], [1.51, 1.62, 6.01], [7.29, 4.09, 7.54], [4.31, 6.89, 1.23], [2.37, 9.28, 0.47]]}}, "density": {"method": "The volume that VASP's r²SCAN+rVV10 gave after the learned potential's quench.", "known_error": "It was 4% from the measured density (root mean square) in 45 oxide glasses and dense films.", "g_per_cm3": 5.9}, "thermal_conductivity": {"method": "Calculated by the harmonic theory of Allen and Feldman, in r²SCAN+rVV10 without spin, by our plane-wave PAW DFT code. That relaxed the cell's atoms again at its volume, to 0.003 eV/Å, and found its force constants by perturbation theory, at 500 eV and Γ. They were interpolated to 4×4×4 wavevectors, with the long-ranged forces of the Born charges. A mode's diffusivity sums its couplings to the others by the heat flux, and we gave that sum's delta function a Gaussian's standard deviation of 1.2 meV, which is four spacings of the lower half of the modes. The modes have Bose–Einstein statistics, and the structure is frozen at every temperature. Anharmonicity, the long free paths of sound waves, any electrons' heat and a film's interfaces are left out.", "known_error": "It usually reads low, and it failed its check on films. For about 55 bulk oxide glasses at room temperature, it gave a median 0.8 of the measured value, and 0.65 to 1.1 for eight in ten. About a quarter of those were measured as diffusivities, which we multiplied by our own heat capacities. For 19 oxide and nitride films the median was 0.8 too, but that range was 0.5 to 1.6, and it predicted the changes between one laboratory's films no better than assuming none. In–Zn and In–Ga–Zn oxides read 0.45 to 0.75, and no oxide of Hf or Zr could be checked. Other temperatures are nearly unchecked, and the cold values can be much lower still, as Si₃N₄'s was at 100 K.", "cautions": ["Some of these results are doubtful; see the notes after them."], "at_300_k_w_per_m_k": 0.936, "along_x_y_and_z_at_300_k_w_per_m_k": [0.887, 0.958, 0.963], "by_temperature_w_per_m_k": {"100 K": 0.432, "150 K": 0.617, "200 K": 0.758, "250 K": 0.861, "300 K": 0.936, "400 K": 1.03, "500 K": 1.09, "600 K": 1.12}, "notes_on_the_results": {"cautions": ["In this cell, some interpolated modes away from Γ are imaginary, and are left out.", "In this cell, halving or doubling the Gaussian changes the value at 100 K by 12%."]}}, "dielectric_response": {"method": "Perturbation theory in r²SCAN+rVV10 by our DFT code, on a shifted 2×2×2 mesh, with the ions' part from the harmonic modes at Γ. One soft mode can dominate that part in a cell.", "known_error": "These weren't themselves checked against measurements. In 356 oxide cells both constants were a median 2% above those of a method in VASP, whose static constant erred by about 25% against measured oxides. That one was 1.6 to 1.8 times too high for five of nine films with much La or Zr, and only 0.4 to 0.6 of the four highest measured constants, those of Nb₂O₅, SrTa₂O₆, LaLuO₃ and a bismuth borate.", "electronic_dielectric_constant": 4.84, "static_dielectric_constant": 29.6, "mean_born_charges_e": {"Hf": 5.25, "Nb": 6.09, "O": -2.56, "Ti": 4.94, "Zr": 5.48}}, "run_times": ["r²SCAN+rVV10 relaxation, perturbation theory with a field and Allen–Feldman sums in our DFT code (101 atoms): 691 s on 16 vCPUs (AMD EPYC)."]}